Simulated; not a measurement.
{"formula": "SnTaNbO6", "space_group": "Cm", "property": "electronic permittivity and Born charges", "method": {"name": "HSE06 perturbation theory, with the ions held, on the structure from r²SCAN", "program": "dft", "known_error": "In our tests of HSE06 on 19 crystals without moments, the electronic permittivity was typically 2% from the measured one, and at worst 35% too low."}, "notes": ["The indices and the reflectance, at normal incidence, hold well below the gap and above the vibrations, and the polarisability is by Clausius and Mossotti's relation. A single permittivity is a mean over directions, and the single index and the reflectance follow from the mean electronic permittivity. The principal indices are listed lowest first, and the birefringence is their spread.", "Tensors have x along a and y in the plane of a and b, and a Born tensor is that of the atom at its site's listed position, with a row for each direction of the field. An element's sites are numbered in the structure's order.", "The values leave out spin–orbit coupling.", "The remaining notes are on the crystal's structure and ground state.", "The gap in r²SCAN is typically 20 to 30% too narrow, by our tests."], "caution": "Some of these results are doubtful; see the notes after them.", "values": {"electronic_permittivity": 4.48, "refractive_index": 2.12, "principal_refractive_indices": [2.024, 2.084, 2.233], "birefringence": 0.209, "reflectance_below_the_gap": 0.128, "electronic_polarisability_Å3_per_formula_unit": 17.1, "electronic_permittivity_tensor": [[4.61, 0, 0.44], [0, 4.34, 0], [0.44, 0, 4.48]], "born_charges_e": [{"site": "Sn", "mean": 3.53, "tensor": [[2.91, 0, -0.43], [0, 3.81, 0], [0.28, 0, 3.88]]}, {"site": "Ta", "mean": 6.51, "tensor": [[7.34, 0, 2.04], [0, 6.29, 0], [0.32, 0, 5.91]]}, {"site": "Nb", "mean": 5.46, "tensor": [[5.59, 0, 0.97], [0, 5.8, 0], [0.76, 0, 5.0]]}, {"site": "O1", "mean": -2.51, "tensor": [[-3.91, 0, 1.26], [0, -0.84, 0], [1.13, 0, -2.77]]}, {"site": "O2", "mean": -2.65, "tensor": [[-1.81, 0, 0.58], [0, -4.62, 0], [0.81, 0, -1.53]]}, {"site": "O3", "mean": -2.8, "tensor": [[-2.47, 0, -2.32], [0, -2.88, 0], [-1.73, 0, -3.06]]}, {"site": "O4", "mean": -2.29, "tensor": [[-1.65, 0, -1.59], [0, -1.74, 0], [-1.39, 0, -3.47]]}, {"site": "O5", "mean": -2.73, "tensor": [[-1.78, 0, 0.25], [0, -4.82, 0], [0.69, 0, -1.59]]}, {"site": "O6", "mean": -2.52, "tensor": [[-4.21, 0, -0.76], [0, -0.99, 0], [-0.88, 0, -2.37]]}]}, "structure": {"cell": {"a": 9.937, "b": 3.839, "c": 7.643, "beta": 113.42}, "sites": [["Sn", "2a", 0, 0, 0], ["Ta", "2a", 0.1856, 0, 0.6486], ["Nb", "2a", 0.8271, 0, 0.4028], ["O", "2a", 0.0358, 0, 0.7371], ["O", "2a", 0.3076, 0, 0.4664], ["O", "2a", 0.3534, 0, 0.8748], ["O", "2a", 0.7009, 0, 0.1607], ["O", "2a", 0.7088, 0, 0.5972], ["O", "2a", 1.0049, 0, 0.3827]], "relaxed_in": "r²SCAN", "starting_structure": "a calculated one, made by putting other elements into a structure from the Materials Project or the Crystallography Open Database and relaxing it with the learned potential PET-OMat"}, "ground_state": {"method": "r²SCAN", "program": "dft", "energy_above_hull_meV_per_atom": 86, "magnetic_order": "none"}, "notes_on_the_results": {"notes": ["Light that passes straight through the layers has indices of 2.084 and 2.137, which differ by 0.053.", "The structure's stability wasn't tested in HSE06. In r²SCAN a vibration at Γ is imaginary, at 68i cm⁻¹."]}, "run_times": {"this_property": ["HSE06 single point (9 atoms, 30 k-points): 12 s on 16 vCPUs (Intel Xeon).", "HSE06 DFPT permittivity and Born charges with their ground state (9 atoms, 30 k-points, further k-points of its own for the field's response): 71 s on 16 vCPUs (Intel Xeon).", "Together these used 22 vCPU-minutes."]}}